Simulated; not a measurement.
{"formula": "LaNiPdSb2", "space_group": "P4/nmm", "property": "electric field gradients and quadrupole couplings", "method": {"name": "r²SCAN", "program": "our DFT code", "known_error": "In our tests on 74 crystals, 83 quadrupole couplings of various elements lay typically 10% from the measured ones, and within 25% four times in five, though small ones can be far off."}, "notes": ["The gradients are for atoms at rest. Vzz is the tensor's principal value of largest size. A coupling is the size of eQVzz/h, for the isotope's tabulated quadrupole moment Q (Stone, IAEA, INDC(NDS)-0833, 2021). A site's number counts its element's sites in the structure's order.", "Spin–orbit coupling is left out, which can move the gradients at and beside Sb. In our tests it moved some heavy elements' by next to nothing, and Bi's in Bi₂Se₃ by over half.", "The gradient at Ni is less sure than the known error says. In our repeats of gradients over 0.3 × 10²¹ V/m² that passed our other checks, our DFT code's and VASP's sizes differed by over a quarter at 17 of 48 sites of Ni and 12 of 44 of Ir, against 4% of all others."], "caution": "Some of these results are doubtful; see the notes after them.", "values": {"sites": {"La": {"Vzz_1e21_V_per_m2": -0.75, "asymmetry": 0.0, "isotope": "139La", "quadrupole_coupling_size_MHz": 3.73, "highest_NQR_line_MHz": 0.799}, "Ni": {"Vzz_1e21_V_per_m2": -0.25, "asymmetry": 0.0, "isotope": "61Ni", "quadrupole_coupling_size_MHz": 0.963, "highest_NQR_line_MHz": 0.481}, "Pd": {"Vzz_1e21_V_per_m2": null}, "Sb1": {"Vzz_1e21_V_per_m2": -17.7, "asymmetry": 0.0, "Vzz_axis": "along c", "isotope": "121Sb", "quadrupole_coupling_size_MHz": 232, "highest_NQR_line_MHz": 69.7}, "Sb2": {"Vzz_1e21_V_per_m2": 0.97, "asymmetry": 0.0, "Vzz_axis": "along c (towards a neighbouring Ni)", "isotope": "121Sb", "quadrupole_coupling_size_MHz": 12.7, "highest_NQR_line_MHz": 3.81}}}, "structure": {"origin_choice": 2, "cell": {"a": 4.61, "c": 10.082}, "sites": [["La", "2c", 0.25, 0.25, 0.2486], ["Ni", "2c", 0.25, 0.25, 0.6113], ["Pd", "2a", 0.75, 0.25, 0], ["Sb", "2b", 0.75, 0.25, 0.5], ["Sb", "2c", 0.25, 0.25, 0.8598]], "relaxed_in": "r²SCAN", "starting_structure": "a calculated one from the Open Quantum Materials Database"}, "ground_state": {"method": "r²SCAN", "program": "our DFT code", "energy_above_hull_meV_per_atom": 0, "magnetic_order": "none"}, "notes_on_the_results": {"notes": ["In 10²¹ V/m², Vzz comes out as −0.23 (asymmetry 0.00) at Pd. That isn't given as a value, since it changes much with the k-points.", "At Sb2, a coarser mesh of k-points changes the gradient by 11%.", "By Löwdin's projections, Sb1's p orbital along the axis of Vzz holds 1.31 electrons, and the two across it 1.11 each on average; Sb2's p orbital along the axis of Vzz holds 1.21 electrons, and the two across it 1.22 each on average. These counts move charge from anions to cations, so they compare only between sites with like neighbours, and to about 0.03 electron. In our tests an imbalance of under 0.2 electron followed the gradient poorly.", "At La and Ni, a coarser mesh of k-points may change the gradient by up to a quarter, or by 0.04 × 10²¹ V/m² where it is small."]}, "run_times": {"this_property": ["Our DFT code, r²SCAN single point with electric field gradients, 2 runs (10 atoms): 13 s (968 k-points) and 24 s (1,800 k-points) on 16 vCPUs (AMD EPYC).", "Our DFT code, r²SCAN single point (10 atoms, 432 k-points): 39 s on 4 vCPUs (AMD EPYC).", "Together these used 12 vCPU-minutes."]}}